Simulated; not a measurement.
{"material": "amorphous B₆₆Zr₁₆Al₁₃Si₅ oxynitride with 38% N", "nominal_atomic_percent": {"Al": 5.53, "B": 28.1, "N": 21.82, "O": 35.6, "Si": 2.13, "Zr": 6.81}, "how_its_cells_were_made": "The learned potential PET-MAD-S 1.6 cooled 6 melts of about 101 atoms (starting temperature 2900 to 3600 K) at 81 to 98 K/ps, with its pressure corrected to DFT's, to 45% of their starting temperature, and then to 300 K in a few ps. VASP, in r²SCAN+rVV10 without spin, then relaxed each glass's atoms and volume at 0 K. Springs kept the hot anions from pairing. So fast a quench leaves more disorder than a real glass has, and the composition may really crystallise or unmix.", "caution": "Some of these results are doubtful; see the notes after them.", "cell": "Number 1 of 6. One cell's values scatter about the glass's.", "atoms_in_the_cell": {"Al": 6, "B": 28, "N": 22, "O": 36, "Si": 2, "Zr": 7}, "structure": {"method": "A learned potential's quench, last relaxed in r²SCAN+rVV10 by our DFT code.", "cubic_cell_side_angstrom": 10.512, "positions_angstrom": {"Al": [[8.67, 1.25, 9.67], [9.8, 4.38, 5.91], [3.89, 7.31, 1.99], [5.2, 9.45, 4.31], [7.4, 0.79, 1.66], [10.04, 4.12, 9.53]], "B": [[7.92, 8.77, 5.26], [1.68, 7.6, 2.89], [9.81, 8.39, 3.61], [2.88, 6.45, 8.2], [6.83, 3.08, 0.58], [7.61, 8.06, 9.96], [3.48, 3.26, 2.76], [3.38, 2.93, 5.12], [1.93, 9.21, 0.94], [7.4, 5.27, 4.57], [4.15, 1.9, 8.54], [7.5, 4.31, 7.78], [8.87, 5.67, 2.72], [3.48, 8.93, 6.19], [3.94, 9.11, 10.23], [1.39, 9.68, 7.01], [4.53, 3.4, 10.19], [8.43, 1.16, 6.76], [5.44, 1.55, 3.33], [0.12, 0.9, 7.71], [9.86, 2.0, 1.17], [2.37, 1.62, 6.9], [7.86, 7.85, 7.62], [9.17, 5.83, 8.27], [10.03, 2.34, 3.6], [7.9, 1.27, 4.29], [5.79, 3.72, 5.87], [6.46, 2.01, 7.63]], "N": [[6.92, 1.48, 3.29], [8.75, 8.86, 10.12], [5.25, 1.33, 7.83], [6.88, 7.95, 8.7], [2.96, 2.45, 7.97], [6.65, 3.37, 6.99], [9.19, 8.38, 4.92], [2.17, 8.73, 6.24], [9.18, 0.67, 1.0], [2.87, 3.63, 4.01], [7.68, 1.21, 8.01], [0.64, 7.89, 3.74], [7.57, 5.85, 3.24], [4.76, 9.2, 6.09], [0.05, 2.54, 2.28], [9.03, 8.71, 2.44], [0.62, 9.03, 0.48], [10.06, 5.47, 2.29], [9.03, 4.37, 7.83], [1.49, 0.54, 7.28], [9.03, 7.06, 7.56], [4.85, 2.73, 2.72]], "O": [[7.52, 3.7, 1.55], [6.58, 9.79, 1.45], [1.82, 7.14, 8.73], [9.74, 5.9, 9.55], [2.59, 1.89, 5.61], [4.29, 7.91, 0.3], [4.96, 8.11, 3.16], [7.08, 7.21, 0.44], [10.33, 3.35, 4.53], [4.19, 6.82, 8.35], [2.65, 5.23, 7.56], [0.24, 9.03, 7.49], [1.2, 3.96, 9.38], [10.23, 0.86, 8.96], [7.02, 1.81, 0.15], [4.72, 0.51, 3.79], [2.41, 6.43, 2.71], [2.4, 8.6, 2.11], [6.86, 5.15, 8.63], [5.72, 3.87, 0.22], [2.78, 3.68, 1.64], [4.61, 3.09, 5.71], [7.61, 1.02, 5.63], [3.82, 4.43, 9.62], [9.5, 2.78, 10.51], [2.88, 9.83, 0.18], [6.95, 9.07, 4.33], [9.24, 1.28, 3.94], [6.14, 4.64, 4.79], [8.33, 5.15, 5.48], [4.59, 9.57, 9.14], [4.35, 2.11, 9.92], [4.98, 5.94, 1.52], [9.78, 1.26, 6.65], [0.52, 5.58, 5.91], [7.52, 8.8, 6.62]], "Si": [[9.58, 9.46, 1.0], [2.56, 3.98, 8.58]], "Zr": [[7.02, 8.14, 2.33], [5.89, 9.85, 7.76], [0.31, 7.49, 5.85], [0.04, 7.98, 9.25], [1.2, 4.31, 2.81], [5.52, 6.33, 9.71], [5.9, 4.5, 2.49]]}}, "density": {"method": "The volume that VASP's r²SCAN+rVV10 gave after the learned potential's quench.", "known_error": "It was 4% from the measured density (root mean square) in 45 oxide glasses and dense films.", "g_per_cm3": 2.92}, "thermal_conductivity": {"method": "Calculated by the harmonic theory of Allen and Feldman, in r²SCAN+rVV10 without spin, by our plane-wave PAW DFT code. That relaxed the cell's atoms again at its volume, to 0.003 eV/Å, and found its force constants by perturbation theory, at 500 eV and Γ. They were interpolated to 4×4×4 wavevectors, with the long-ranged forces of the Born charges. A mode's diffusivity sums its couplings to the others by the heat flux, and we gave that sum's delta function a Gaussian's standard deviation of 1.8 meV, which is four spacings of the lower half of the modes. The modes have Bose–Einstein statistics, and the structure is frozen at every temperature. Anharmonicity, the long free paths of sound waves, any electrons' heat and a film's interfaces are left out.", "known_error": "It usually reads low, and it failed its check on films. For about 55 bulk oxide glasses at room temperature, it gave a median 0.8 of the measured value, and 0.65 to 1.1 for eight in ten. About a quarter of those were measured as diffusivities, which we multiplied by our own heat capacities. For 19 oxide and nitride films the median was 0.8 too, but that range was 0.5 to 1.6, and it predicted the changes between one laboratory's films no better than assuming none. In–Zn and In–Ga–Zn oxides read 0.45 to 0.75, and no oxide of Hf or Zr could be checked. Other temperatures are nearly unchecked, and the cold values can be much lower still, as Si₃N₄'s was at 100 K.", "at_300_k_w_per_m_k": 0.773, "along_x_y_and_z_at_300_k_w_per_m_k": [0.886, 0.62, 0.811], "by_temperature_w_per_m_k": {"100 K": 0.37, "150 K": 0.519, "200 K": 0.628, "250 K": 0.709, "300 K": 0.773, "400 K": 0.863, "500 K": 0.924, "600 K": 0.965}}, "dielectric_response": {"method": "Perturbation theory in r²SCAN+rVV10 by our DFT code, on a shifted 2×2×2 mesh, with the ions' part from the harmonic modes at Γ. One soft mode can dominate that part in a cell.", "known_error": "These weren't themselves checked against measurements. In 356 oxide cells both constants were a median 2% above those of a method in VASP, whose static constant erred by about 25% against measured oxides. That one was 1.6 to 1.8 times too high for five of nine films with much La or Zr, and only 0.4 to 0.6 of the four highest measured constants, those of Nb₂O₅, SrTa₂O₆, LaLuO₃ and a bismuth borate.", "electronic_dielectric_constant": 3.38, "static_dielectric_constant": 7.81, "mean_born_charges_e": {"Al": 2.91, "B": 2.18, "N": -2.23, "O": -1.89, "Si": 3.28, "Zr": 4.57}}, "notes_on_the_results": {"caution": ["In this cell, as last relaxed in r²SCAN+rVV10 by our DFT code, boron has only two neighbours within 2 Å at 2 of 28 sites. The learned potential's fast quench often leaves such atoms, which a real glass needn't have. In r²SCAN+rVV10, cells with them typically have a harmonic mode at 1,800 to 2,100 cm⁻¹, which cells without them lack."]}, "run_times": ["r²SCAN+rVV10 relaxation, perturbation theory with a field and Allen–Feldman sums in our DFT code (101 atoms): 360 s on 16 vCPUs (AMD EPYC)."]}